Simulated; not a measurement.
{"formula": "CdZn4O5", "space_group": "I-4m2", "property": "surface energy and band edges", "of": {"face": "(1 0 3)", "terminations": ["Zn, with O at 0.43 Å and Cd at 0.53 Å beneath it as cut", "O, with Zn at 0.43 Å, O at 0.66 Å, Zn at 1.08 Å, O at 1.31 Å and ZnO at 1.72 Å beneath it as cut"]}, "method": {"name": "r²SCAN on a slab", "program": "dft"}, "notes": ["The cut breaks 9.6 Zn–O (1.97 to 1.98 Å) and 2.4 Cd–O (2.18 Å) bonds per nm², for the two new faces together.", "The slab's two sides differ, so its energy and stress are their means, and any pair of numbers is in the order of the terminations.", "The slab is bare and stoichiometric. A learned potential (PET-OMat) chose its cut.", "The remaining notes are on the crystal's structure and ground state.", "The gap of an oxide of Zn, Cd, In or tetravalent Sn in r²SCAN is often half the real one."], "caution": "Some of these results are doubtful; see the notes after them.", "structure": {"cell": {"a": 3.276, "c": 23.46}, "sites": [["Cd", "2a", 0, 0, 0], ["Zn", "4e", 0, 0, 0.2028], ["Zn", "4e", 0, 0, 0.3914], ["O", "2c", 0, 0.5, 0.25], ["O", "4f", 0, 0.5, 0.0615], ["O", "4f", 0, 0.5, 0.6557]], "relaxed_in": "r²SCAN", "starting_structure": "a calculated one, made by putting other elements into a structure from the Materials Project or the Crystallography Open Database and relaxing it with the learned potential PET-OMat", "slab": {"atoms": 60, "thickness_A": 18.1, "surface_cell": {"a": 3.28, "b": 12.82, "gamma": 97.3}}}, "values": {"mean_surface_energy_J_per_m2": null, "ionisation_energy_eV": null, "electron_affinity_eV": null}, "ground_state": {"method": "r²SCAN", "program": "dft", "energy_above_hull_meV_per_atom": 38, "magnetic_order": "none"}, "notes_on_the_results": {"notes": ["As cut, the slab seems to have an electric field inside, from a polar cut or from charge that passes between its sides, and it wasn't relaxed. Another termination of this face needn't have one. Such a field tilts a slab's levels, and makes its energy depend on its thickness. So its figures are unreliable, and none is given as a value."], "on_the_method": {"known_error": "None applies, since it gives no value."}}, "run_times": {"this_property": ["The learned potential PET-OMat, first guess at the structure, which DFT may not use (10 atoms): 8 s on 4 vCPUs (AMD EPYC).", "The learned potential PET-OMat, screening and relaxations of candidate slabs, 4 runs (at most 128 atoms): from 80 s (1 face) to 5.9 min (14 faces) on 16 vCPUs (Intel Xeon), summing to 11 min.", "r²SCAN relaxation in a fixed cell, 4 runs (cell with vacuum): from 42 s (70 atoms, 7 k-points, 4 steps) to 2.8 min (110 atoms, 10 k-points, 5 steps) on 16 vCPUs (AMD EPYC), summing to 6.6 min.", "r²SCAN single point, 17 runs: from 15 s (10 atoms, 378 k-points) to 3.9 min (60 atoms, 85 k-points, cell with vacuum) on 16 vCPUs (AMD EPYC), summing to 28 min.", "r²SCAN single point, 3 runs (10 atoms): from 25 s (294 k-points) to 45 s (324 k-points) on 4 vCPUs (AMD EPYC), summing to 1.8 min.", "r²SCAN single point with band energies, 2 runs (110 atoms, cell with vacuum): 4.3 min (14 k-points, bands at 18 k-points) and 4.4 min (18 k-points, bands at 16 k-points) on 16 vCPUs (AMD EPYC).", "r²SCAN single point with band energies, 2 runs (10 atoms, bands at 1 k-point): 11 s (144 k-points) and 11 s (243 k-points) on 4 vCPUs (AMD EPYC).", "HSE06 single point (10 atoms, 144 k-points): 14 s on 16 vCPUs (AMD EPYC).", "HSE06 single point, 2 runs (70 atoms, cell with vacuum): 70 min (5 k-points) and 1.8 h (4 k-points) on 16 vCPUs (AMD EPYC).", "Together these used 62 vCPU-hours.", "These runs were for 6 cuts of its faces together."]}}